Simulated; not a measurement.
{"material": "amorphous SiO₂/largely crystalline HfO₂ with an oxide layer of 50% Gd and 50% P", "family": "dipole layers between amorphous silica and largely crystalline hafnia", "design": {"dopant": "P", "codopant": "Gd", "share": 50}, "added_cations_1e14_per_cm2": {"Gd": 3.63, "P": 3.63}, "method": "Learned potentials made this structure. NEP89 quenched the two films, and PET-MAD relaxed them, and then, with every mass set to 25 u, melted the middle of the stack at 5000 K, held it at 3200 K for 4.5 ps, cooled it to 1400 K in 9 ps and then to 100 K, and relaxed it. r²SCAN in VASP at 420 eV (PAW, Γ point, dipole correction) then relaxed it for up to 12 steps, towards 0.12 eV/Å. Atoms tagged 0 stayed where the potentials put them, and those tagged 2 moved as one body. A threshold shift is the vacuum step of a blank, which is the same stack with a layer of HfO₂, less this stack's. The learned potential is poor for open 4f shells, so it melted Y in place of Gd, and only the DFT relaxation tells the two apart. There Gd is trivalent, with its 4f electrons held in the core, so their levels are left out of the gap. In trials with P alone, no chain of bonds joined the silica to the hafnia in 3 of 16 cells. The shift of such a cell is that of two separate faces with the oxide between them, and not of a bonded gate stack. Our DFT code has no PAW file of Eu, Gd or Yb with 4f in the core, so VASP calculated these cells. The undoped ones are our DFT code's.", "check_against_measurements": "This method missed its check: for six elements, differences between mean shifts were 0.32 V off, where 0.25 was allowed and predicting no change gives 0.44. That supports a large change's direction, and not its size. The other quantities are unchecked. Measured with Gd alone, in other stacks: about −0.35 V from a cap of unknown dose, though +0.11 V without the gate's silicon overlayer (Caraveo-Frescas et al., Applied Physics Letters, 2012). No measured shift was compared for P.", "limits": "There is no silicon channel, gate metal or fixed charge, and the layer was put at the interface by hand. The potentials have no explicit long-range electrostatics. PET-MAD's energies favour large dipoles more than r²SCAN's do, so it probably exaggerates differences between layers. The slab's free faces can set its gap. The melt's height is fixed by an assumed volume for each oxide, which the added thickness mostly repeats.", "note": "This is one small glass. Its step scatters from glass to glass by 0.6 to 1.2 V, depending on the layer, so only the mean of many is a prediction. A state's shares are of its weight inside VASP's PAW spheres, and another division would give other shares.", "zero_of_the_shifts": "The blank only adds HfO₂ to HfO₂, which should shift nothing, yet its vacuum step lies 0.26 ± 0.05 V from that of the stack with no layer, for an unknown cause. So the zero of these shifts is unsure by about that much, and those from the blank were mostly more negative than the measured ones.", "threshold_shift_of_all_cells_V": {"mean": -0.364, "standard_error": 0.089, "cells": 127, "mean_from_the_stack_with_no_layer": -0.092}, "r2SCAN": {"vacuum_step_hafnia_less_silica_eV": -0.167, "slab_gap_eV": 3.772, "highest_filled_state_shares": {"O": 0.94, "Si": 0.0, "Hf": 0.06, "Gd": 0.0, "P": 0.0}, "lowest_empty_state_shares": {"O": 0.21, "Si": 0.07, "Hf": 0.01, "Gd": 0.7, "P": 0.01}, "threshold_shift_V": -2.219, "largest_force_left_eV_per_angstrom": 0.111, "dopants": {"Gd": {"effective_coordination_number": 5.41, "oxygen_bond_angstrom": 2.286, "share_of_its_oxygens_on_Si": 0.4, "share_of_its_oxygens_on_Hf": 0.35}, "P": {"effective_coordination_number": 3.94, "oxygen_bond_angstrom": 1.537, "share_of_its_oxygens_on_Si": 0.19, "share_of_its_oxygens_on_Hf": 0.5}}, "Si_O_Si_bridges": 44, "oxygens_on_one_Si": 8, "O_O_bonds": 0}, "structure_from_the_learned_potentials": {"cell_angstrom": [10.5, 10.5, 30.0], "elements": "O Si Si Si O O O Si O O O Si Si O Si O Si Si Si O Si O O Si O O O Si Si O O O O O Si O O Si O O Si O O O O Si O O Si O O O O Si O Si O O O Si Si O O Si O O O O O O O O Hf O O Hf O O O O Hf O O Hf Hf O Hf O O O Hf O Hf O O O O O Hf O Hf O O O Hf O O Hf O O Hf Hf O O Hf O O O O Hf Hf O O O O Hf O Hf O O Hf O O O Hf O O O Hf O Hf O O Hf O O O Gd O O O O O P O O O Gd O O Gd Gd P O O P O P", "tags": "111000111110010001101110010110011100010110000011001010110000011100100001212122111212211222111112212121112212111121222211221111222212112222221121111111111111111111111111", "positions_angstrom": [[3.757, 5.104, 12.473], [3.662, 3.885, 13.613], [6.353, 7.461, 9.264], [1.159, 3.825, 6.075], [6.919, 7.622, 6.091], [6.469, 1.469, 6.312], [10.267, 4.227, 10.077], [9.314, 3.694, 11.29], [2.084, 3.583, 13.709], [9.891, 0.864, 10.11], [6.062, 9.351, 12.878], [8.874, 3.632, 6.401], [10.361, 4.846, 8.576], [9.586, 8.408, 19.119], [3.841, 4.795, 5.879], [1.033, 4.197, 7.662], [7.846, 0.888, 6.99], [8.283, 1.073, 10.142], [4.69, 10.007, 9.972], [4.77, 3.497, 5.48], [7.067, 5.699, 11.744], [1.815, 1.352, 12.353], [2.236, 9.454, 13.267], [8.081, 8.376, 6.975], [1.217, 0.791, 8.312], [8.514, 4.977, 11.961], [1.856, 8.238, 7.493], [2.736, 8.479, 14.472], [0.522, 10.437, 9.485], [8.982, 2.022, 6.694], [10.392, 9.069, 8.945], [4.614, 3.89, 14.845], [5.398, 8.534, 10.026], [6.464, 6.67, 12.927], [2.26, 1.358, 7.209], [3.602, 4.779, 7.478], [3.718, 9.927, 8.703], [1.047, 2.423, 13.288], [2.317, 4.683, 5.287], [8.214, 2.674, 10.616], [4.542, 4.137, 11.434], [7.567, 8.204, 8.534], [1.594, 2.268, 6.061], [10.159, 4.002, 5.449], [4.715, 6.122, 5.558], [6.066, 3.047, 6.363], [6.106, 4.424, 11.474], [5.625, 0.789, 10.11], [0.318, 7.854, 7.968], [0.245, 6.421, 8.742], [1.467, 9.904, 10.686], [8.157, 9.908, 6.434], [3.858, 10.275, 11.429], [4.162, 3.597, 8.421], [10.253, 3.004, 12.477], [5.692, 7.954, 13.612], [7.372, 3.883, 5.839], [3.384, 2.216, 8.022], [7.768, 0.681, 8.575], [3.17, 9.232, 7.326], [5.41, 7.195, 6.567], [3.967, 3.975, 9.965], [7.047, 6.534, 10.375], [2.307, 10.362, 11.959], [5.585, 6.609, 8.082], [2.811, 0.039, 6.433], [4.327, 2.789, 12.409], [9.612, 7.793, 6.848], [8.996, 4.578, 7.723], [4.389, 8.449, 6.635], [5.712, 3.369, 7.935], [6.388, 6.333, 16.346], [4.169, 10.463, 24.284], [1.451, 7.39, 14.543], [5.641, 10.464, 22.9], [5.093, 10.326, 20.686], [2.876, 8.721, 24.657], [8.161, 6.962, 22.705], [8.634, 3.021, 15.408], [6.682, 9.03, 21.088], [1.958, 1.532, 19.181], [8.164, 3.463, 22.706], [1.238, 10.166, 18.443], [4.169, 3.464, 24.287], [6.753, 5.216, 23.191], [8.617, 0.282, 18.806], [2.449, 4.805, 18.793], [5.636, 6.965, 22.897], [0.07, 1.713, 24.708], [0.069, 8.715, 24.71], [7.215, 1.75, 19.0], [9.421, 5.485, 20.414], [10.397, 3.559, 20.659], [7.085, 6.915, 19.239], [0.309, 5.78, 18.07], [2.916, 10.465, 22.699], [5.317, 8.712, 24.713], [6.183, 10.449, 19.012], [9.421, 3.463, 24.288], [2.278, 7.012, 18.916], [1.502, 5.218, 23.186], [3.686, 4.832, 17.37], [1.052, 1.842, 20.987], [1.367, 5.247, 20.912], [1.506, 1.716, 23.184], [0.385, 6.967, 22.895], [7.638, 8.503, 17.159], [6.756, 1.714, 23.193], [6.028, 1.755, 20.898], [0.767, 3.662, 16.164], [9.756, 4.88, 16.672], [0.285, 6.954, 19.841], [5.641, 3.465, 22.9], [6.436, 4.949, 21.137], [1.505, 8.716, 23.183], [0.39, 10.466, 22.894], [0.068, 5.215, 24.71], [5.314, 5.215, 24.713], [2.873, 9.181, 15.867], [4.936, 3.633, 20.704], [9.419, 6.964, 24.287], [8.167, 10.458, 22.707], [3.97, 5.368, 20.202], [1.478, 8.209, 21.0], [6.058, 3.576, 18.961], [7.555, 8.805, 19.298], [2.914, 3.466, 22.703], [9.424, 10.462, 24.286], [8.127, 5.216, 24.661], [8.13, 1.716, 24.662], [9.979, 10.002, 17.596], [2.874, 5.22, 24.656], [3.564, 0.385, 19.455], [8.073, 4.652, 17.606], [6.754, 8.714, 23.19], [2.909, 6.974, 22.701], [0.388, 3.466, 22.895], [2.877, 1.717, 24.656], [4.166, 6.966, 24.285], [5.318, 1.714, 24.713], [3.245, 7.146, 20.72], [4.342, 8.546, 20.045], [8.127, 8.714, 24.663], [7.648, 5.095, 19.561], [7.828, 0.322, 11.547], [8.619, 2.953, 19.876], [3.339, 3.022, 19.588], [3.216, 9.056, 18.012], [0.792, 1.646, 14.74], [8.593, 0.388, 15.708], [0.879, 3.372, 18.933], [2.314, 1.836, 16.923], [5.152, 8.359, 17.154], [7.82, 1.758, 15.581], [9.702, 8.4, 13.851], [6.987, 1.415, 14.271], [10.405, 1.482, 17.086], [5.618, 4.316, 16.743], [9.806, 6.343, 15.282], [10.491, 8.585, 16.209], [5.773, 1.0, 12.241], [8.111, 9.879, 13.732], [10.47, 7.694, 14.967], [4.125, 7.74, 13.94], [6.901, 1.962, 16.847], [0.994, 2.149, 16.249], [6.567, 8.356, 14.986], [6.411, 7.833, 16.52]]}, "structure_after_r2SCAN": {"cell_angstrom": [10.5, 10.5, 30.0], "elements": "O Si Si Si O O O Si O O O Si Si O Si O Si Si Si O Si O O Si O O O Si Si O O O O O Si O O Si O O Si O O O O Si O O Si O O O O Si O Si O O O Si Si O O Si O O O O O O O O Hf O O Hf O O O O Hf O O Hf Hf O Hf O O O Hf O Hf O O O O O Hf O Hf O O O Hf O O Hf O O Hf Hf O O Hf O O O O Hf Hf O O O O Hf O Hf O O Hf O O O Hf O O O Hf O Hf O O Hf O O O Gd O O O O O P O O O Gd O O Gd Gd P O O P O P", "tags": "111000111110010001101110010110011100010110000011001010110000011100100001212122111212211222111112212121112212111121222211221111222212112222221121111111111111111111111111", "positions_angstrom": [[3.762, 4.986, 12.522], [3.604, 3.672, 13.54], [6.37, 7.426, 9.26], [1.159, 3.825, 6.075], [6.919, 7.622, 6.091], [6.469, 1.469, 6.312], [10.251, 4.191, 10.056], [9.295, 3.628, 11.254], [2.023, 3.434, 13.65], [9.906, 0.861, 10.106], [6.007, 9.23, 12.711], [8.874, 3.632, 6.401], [10.361, 4.846, 8.576], [9.439, 8.018, 18.888], [3.841, 4.795, 5.879], [1.033, 4.197, 7.662], [7.846, 0.888, 6.99], [8.288, 1.028, 10.127], [4.701, 9.951, 9.964], [4.77, 3.497, 5.48], [7.05, 5.593, 11.672], [1.793, 1.265, 12.229], [2.11, 9.323, 13.14], [8.081, 8.376, 6.975], [1.217, 0.791, 8.312], [8.493, 4.894, 11.935], [1.856, 8.238, 7.493], [2.618, 8.26, 14.267], [0.524, 10.432, 9.471], [8.982, 2.022, 6.694], [10.392, 9.069, 8.945], [4.615, 3.444, 14.702], [5.387, 8.468, 10.011], [6.409, 6.573, 12.803], [2.26, 1.358, 7.209], [3.602, 4.779, 7.478], [3.718, 9.927, 8.703], [0.996, 2.281, 13.195], [2.317, 4.683, 5.287], [8.182, 2.62, 10.595], [4.508, 4.078, 11.403], [7.567, 8.204, 8.534], [1.594, 2.268, 6.061], [10.159, 4.002, 5.449], [4.715, 6.122, 5.558], [6.066, 3.047, 6.363], [6.081, 4.319, 11.417], [5.644, 0.724, 10.078], [0.318, 7.854, 7.968], [0.245, 6.421, 8.742], [1.5, 9.828, 10.592], [8.157, 9.908, 6.434], [3.859, 10.2, 11.406], [4.162, 3.597, 8.421], [10.212, 2.902, 12.412], [5.586, 7.845, 13.436], [7.372, 3.883, 5.839], [3.384, 2.216, 8.022], [7.768, 0.681, 8.575], [3.17, 9.232, 7.326], [5.41, 7.195, 6.567], [3.921, 4.038, 9.933], [7.067, 6.432, 10.303], [2.3, 10.274, 11.886], [5.585, 6.609, 8.082], [2.811, 0.039, 6.433], [4.219, 2.668, 12.239], [9.612, 7.793, 6.848], [8.996, 4.578, 7.723], [4.389, 8.449, 6.635], [5.712, 3.369, 7.935], [6.306, 6.08, 15.988], [3.948, 10.051, 24.002], [1.374, 7.132, 14.273], [5.42, 10.052, 22.617], [4.937, 9.919, 20.444], [2.655, 8.308, 24.374], [7.94, 6.55, 22.422], [8.644, 2.722, 15.31], [6.502, 8.605, 20.832], [1.815, 1.149, 18.964], [7.943, 3.051, 22.424], [1.074, 9.797, 18.245], [3.948, 3.052, 24.004], [6.532, 4.804, 22.908], [8.47, -0.098, 18.582], [2.281, 4.418, 18.53], [5.415, 6.552, 22.615], [-0.151, 1.301, 24.425], [-0.152, 8.303, 24.427], [7.064, 1.351, 18.817], [9.258, 5.082, 20.171], [10.242, 3.17, 20.407], [6.934, 6.52, 18.963], [0.17, 5.374, 17.856], [2.694, 10.052, 22.416], [5.096, 8.3, 24.43], [6.041, 10.046, 18.788], [9.2, 3.051, 24.005], [2.118, 6.603, 18.687], [1.281, 4.806, 22.903], [3.555, 4.532, 17.146], [0.884, 1.442, 20.736], [1.186, 4.839, 20.652], [1.285, 1.303, 22.901], [0.164, 6.555, 22.612], [7.545, 8.181, 16.942], [6.535, 1.302, 22.91], [5.854, 1.359, 20.661], [0.7, 3.332, 16.058], [9.617, 4.513, 16.45], [0.118, 6.549, 19.609], [5.42, 3.052, 22.618], [6.236, 4.566, 20.87], [1.284, 8.304, 22.9], [0.169, 10.053, 22.611], [-0.154, 4.803, 24.427], [5.093, 4.803, 24.43], [2.764, 8.9, 15.683], [4.759, 3.24, 20.446], [9.198, 6.552, 24.004], [7.946, 10.046, 22.424], [3.781, 4.95, 19.97], [1.299, 7.795, 20.736], [5.923, 3.179, 18.736], [7.411, 8.407, 19.073], [2.692, 3.054, 22.42], [9.203, 10.049, 24.004], [7.906, 4.804, 24.378], [7.909, 1.304, 24.379], [9.831, 9.622, 17.398], [2.652, 4.808, 24.374], [3.418, 0.011, 19.24], [7.924, 4.378, 17.374], [6.533, 8.302, 22.908], [2.688, 6.561, 22.418], [0.167, 3.054, 22.612], [2.656, 1.305, 24.373], [3.945, 6.554, 24.003], [5.096, 1.302, 24.43], [3.074, 6.724, 20.475], [4.154, 8.157, 19.868], [7.906, 8.301, 24.38], [7.496, 4.709, 19.344], [7.852, 0.221, 11.487], [8.468, 2.58, 19.612], [3.19, 2.635, 19.306], [3.052, 8.676, 17.834], [0.713, 1.396, 14.564], [8.552, 0.087, 15.536], [0.727, 2.969, 18.709], [2.235, 1.467, 16.722], [5.058, 8.001, 16.994], [7.806, 1.47, 15.461], [9.587, 7.993, 13.608], [6.991, 1.217, 14.149], [10.334, 1.109, 16.901], [5.546, 4.064, 16.584], [9.81, 5.96, 15.058], [10.369, 8.248, 15.956], [5.77, 0.949, 12.242], [8.113, 9.608, 13.536], [10.387, 7.339, 14.732], [4.014, 7.601, 13.672], [6.879, 1.636, 16.695], [0.909, 1.82, 16.097], [6.411, 8.229, 14.83], [6.304, 7.555, 16.296]]}, "run_times": ["melt and quench of 2 cells with the learned potential PET-MAD, 64 runs (168 atoms): 2,026 to 5,715 s each on 4 vCPUs (AMD EPYC, Intel Xeon).", "r²SCAN relaxation in VASP, 127 runs (168 atoms): 1,042 to 12,945 s each on 16 vCPUs (AMD EPYC, Intel Xeon).", "HSE06 single point in VASP, 4 runs (168 atoms): 2,112 to 3,821 s each on 16 vCPUs (AMD EPYC)."]}